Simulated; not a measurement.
{"fragment": "CH2CN", "formula": "C2H2N", "face": "CoSi₂(111)", "about": "Part of a network of reactions for the thermal atomic layer deposition of CoSi2 on itself. The slab was cut from the crystal at rev-vdW-DF2's lattice (a = 5.349 Å), and is 10.7 Å thick, with its lowest 50% of atoms held and Si outermost. In rev-vdW-DF2 it had the lowest surface energy of 18 endings of 9 low-index faces that aren't polar, each in its smallest cell, at chemical potentials midway between those of the film's equilibria with its two neighbouring solids. In rev-vdW-DF2's tests of this slab with Cl, CO and an adatom, a finer k-mesh than the energies' moved an energy of adsorption by up to 0.02 eV (1.6%), a wider cell (where the site was the same) by 0.01 eV (1.2%), and more held layers by 0.09 eV (7.5%), where the percentages are of those energies' mean size.", "method": "Plane-wave PAW DFT. rev-vdW-DF2 made the structures and vibrations, from starts that learned potentials proposed, and r²SCAN+rVV10, optB88-vdW and RPBE are single points on those structures. optB88-vdW is close kin to rev-vdW-DF2, so their agreement shows little, and RPBE has no dispersion, so it binds large fragments too weakly. A star marks what is adsorbed. Each fragment is alone in its cell on a clean face, where a film that grows is crowded and rough. Energies are electronic, with no zero-point energy unless they say so. The slab is Co36Si72, with its lowest 54 atoms held, in a cell of 1.12 nm² by 27.5 Å, with a dipole correction. Its k-mesh is 2×2 shifted for structures and 3×3 shifted for energies, which are extrapolated from a Gaussian smearing of 0.2 eV. Each energy had a search for lower electronic states. rev-vdW-DF2's also tested for a magnet, and the other methods have spin only where it found one. Free molecules and solids were relaxed in rev-vdW-DF2 too, in cells and meshes of their own, and each method has one cutoff for them and the slab. Atoms count as bonded within 1.22 times the sum of their covalent radii plus 0.1 Å, and hollows of different stacking aren't told apart. Wavenumbers are with the slab held still, so by the reduced mass the stretch of a bond to one of its atoms is too low, by up to about half where that atom is much the lighter.", "search": "The learned potential PET-MAD relaxed 112 starts, which were made by docking it at random sites. It then tried 64 changes to the lowest. Another learned potential relaxed 144 more starts. DFT relaxed 5 of the proposed structures.", "known_errors": ["Against 9 binding energies of H, O and small molecules on Ru, Rh and Ir, derived from measurements, the mean absolute error was 0.33 eV (29% of the mean size) in rev-vdW-DF2, 0.49 (43%) in r²SCAN+rVV10, 0.33 (29%) in optB88-vdW and 0.29 (25%) in RPBE. In rev-vdW-DF2, all of them were too strong. RPBE's error is mostly that of NH₃ and two alkanes, which it binds too weakly or not at all. In rev-vdW-DF2, 7 differences between them of over 0.2 eV (0.61 on average) were 25% off, and 100% had the right sign. So rev-vdW-DF2 missed our pass mark (0.2 eV and 25%, with differences under 50% off and 85% right in sign). Trends between faces are barely tested. No measured case had a halogen, a precursor or a large ligand, or was on Mo or a compound.", "A random 75 early fragments were searched again, about three times as hard and from another seed. In rev-vdW-DF2 that found a state over 0.1 eV lower (3% of a mean formation energy) in 6 of them, by at most 0.8 eV. The larger ones among them had had about 50 to 65 starts on PET-MAD, where later ones have 112."], "formation_energy_eV": {"reaction": "2 CH4(g) + NH3(g) → CH2CN* + 4.5 H2(g)", "rev-vdW-DF2": 3.04, "r²SCAN+rVV10": 3.2, "optB88-vdW": 3.03, "RPBE": 3.92, "range": "0.89 eV, 27% of their mean size (0.17 eV without RPBE)", "signs": "agree"}, "in_rev-vdW-DF2": {"bonded": "C to 1 Si; C to 1 Co and 1 Si; N to 1 Co and 1 Si", "bonds_to_the_slab_Å": {"C1–Si(s)": [2.02], "C4–Co(s)": [1.94], "C4–Si(s)": [2.28], "N5–Si(s)": [1.78], "N5–Co(s)": [2.15]}, "own_bonds_Å": {"C1–H2": 1.1, "C1–H3": 1.1, "C1–C4": 1.43, "C4–N5": 1.26}, "bader_charge_e": -1.28, "bader_charges_e": {"C1": -0.42, "H2": 0.07, "H3": 0.08, "C4": 0.47, "N5": -1.48}, "work_function_eV": {"clean": 5.15, "with_it": 4.68}, "d_band_centre_of_the_bonded_atoms_when_clean_eV": -1.26, "largest_move_of_a_slab_atom_Å": 0.2, "wavenumbers_cm-1": "148 212 260 330 390 398 522 680 905 982 1015 1375 1674 2992 3071", "poses_and_their_eV_above_it_on_the_structures_mesh": [["C to 1 Si; C to 1 Co and 1 Si; N to 1 Co and 1 Si", 0.0], ["C to 1 Si; C to 1 Co and 2 Si; N to 1 Si", 0.15], ["C to 1 Si; N to 1 Si", 0.2], ["C to 1 Si", 0.29]], "structure_Å": "C1 0.00 0.00 1.99; H2 -0.01 -0.74 2.81; H3 0.65 0.87 2.17; C4 -1.25 0.30 1.37; N5 -2.47 0.02 1.34; Si(s) 0.46 -0.46 0.08; Co(s) -1.57 0.73 -0.49; Si(s) -3.62 -0.49 0.08"}, "run_times": ["a search for a fragment's poses with the learned potential PET-MAD (113 atoms): 724 s on 16 vCPUs (AMD EPYC).", "relaxations with a learned potential, and not DFT (113 atoms): 26 s on one shared H100.", "rev-vdW-DF2 relaxation of a slab, 6 runs (108 to 113 atoms): 32 to 98 s each on 16 vCPUs (AMD EPYC).", "rev-vdW-DF2 single point on a slab, with a search for lower electronic states, 3 runs (108 to 113 atoms): 19 to 316 s each on 16 vCPUs (AMD EPYC).", "r²SCAN+rVV10 single point on a slab, with a search for lower electronic states, 2 runs (108 to 113 atoms): 115 to 155 s each on 16 vCPUs (AMD EPYC).", "optB88-vdW single point on a slab, with a search for lower electronic states, 2 runs (108 to 113 atoms): 45 to 95 s each on 16 vCPUs (AMD EPYC).", "RPBE single point on a slab, with a search for lower electronic states, 2 runs (108 to 113 atoms): 34 to 38 s each on 16 vCPUs (AMD EPYC).", "rev-vdW-DF2 force constants of an adsorbate by finite differences in the DFT code (113 atoms): 699 s on 16 vCPUs (AMD EPYC)."]}